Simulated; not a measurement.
{"formula": "Ni2Co(PO4)2", "space_group": "P2_1", "property": "band gap and magnetic moments under pressure", "method": {"name": "r²SCAN+U (U = 2.4 eV on Ni and 2.3 eV on Co), from cells of slightly less and more volume with the shape and atoms relaxed, at 0 K", "program": "dft", "known_error": "In our tests of r²SCAN on nine mostly stiff crystals without moments, the gap's dE/d ln V was on average 1.0 eV from the measured one and its dE/dP 7 meV per GPa, though a soft crystal's error per GPa can be many times that, and those tests say nothing of a magnet's slopes."}, "notes": ["The remaining notes are on the crystal's structure and ground state.", "In our tests on oxides, the gap in r²SCAN with a U missed measured ones by 0.5 eV on average, and was about as often too wide as too narrow.", "r²SCAN+U can choose the wrong magnetic order, or give one to a crystal that really has none."], "caution": "Some of these results are doubtful; see the notes after them.", "values": {"gap_slope_with_pressure_meV_per_GPa": null, "gap_slope_with_log_volume_eV": null, "least_direct_gap_slope_with_log_volume_eV": 0.83, "log_moment_slope_with_log_volume": 0.04, "hydrostatic_bulk_modulus_GPa": 105}, "structure": {"cell": {"a": 5.884, "b": 4.713, "c": 10.19, "beta": 91.17}, "sites": [["Ni", "2a", -0.0034, 0, 0.2529], ["Ni", "2a", 0.258, 0.5131, 0.4756], ["Co", "2a", 0.2622, 0.9804, 0.9765], ["P", "2a", 0.242, 0.4236, 0.1576], ["P", "2a", 0.25, 0.0773, 0.6531], ["O", "2a", 0.0356, 0.2327, 0.5869], ["O", "2a", 0.0282, 0.2678, 0.0934], ["O", "2a", 0.2244, 0.7464, 0.1515], ["O", "2a", 0.2325, 0.7542, 0.6466], ["O", "2a", 0.2449, 0.3067, 0.2987], ["O", "2a", 0.2476, 0.1913, 0.7945], ["O", "2a", 0.4374, 0.3105, 0.0747], ["O", "2a", 0.4475, 0.1977, 0.5745]], "relaxed_in": "r²SCAN+U (U = 2.4 eV on Ni and 2.3 eV on Co)", "starting_structure": "a calculated one from the Materials Project"}, "ground_state": {"method": "r²SCAN+U", "program": "dft", "energy_above_hull_meV_per_atom": 2, "band_gap_eV": 3.65, "magnetic_order": "antiferromagnetic"}, "notes_on_the_results": {"notes": ["With 2% less and more volume (steps of 0.02 in ln V), and the shape and atoms relaxed, in the same magnetic order, the pressure changes by +2.18 and −2.01 GPa, which is a bulk modulus of 105 GPa. Each 1% of volume changes a by 0.40%, b by 0.25% and c by 0.34%, and the angles too.", "The r²SCAN+U gap changes by −22 meV when squeezed and by +6 meV when stretched. Those make no single slope, as the bottom of the conduction bands moves to another k-point when stretched. The squeezed side alone gives a dE/d ln V of 1.11 eV and the stretched side 0.29, and neither counts as a result.", "The least direct gap changes by −18 meV when squeezed and by +15 meV when stretched, so its dE/d ln V is 0.83 eV and its dE/dP is −7.9 meV per GPa.", "The integral of the spin density's size, which is 0.53 μB per atom, changes by −0.09% when squeezed and by +0.08% when stretched, so d ln m/d ln V is 0.04.", "A slope of under 1 eV in the volume is within the method's error, so even its sign is unsure."]}, "run_times": {"this_property": ["r²SCAN+U relaxation in a fixed cell, 7 runs (26 atoms, 128 k-points, spin-polarised): from 2.5 min (2 steps) to 8.3 min (5 steps) on 16 vCPUs (AMD EPYC), summing to 34 min.", "r²SCAN+U single point with band energies, 3 runs (26 atoms, 128 k-points, bands at 62 k-points, spin-polarised): 89 to 97 s each on 16 vCPUs (AMD EPYC), summing to 4.7 min.", "Together these used 10 vCPU-hours."]}}